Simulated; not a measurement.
{"formula": "RbDy(CO3)2", "space_group": "C2/c", "property": "relaxed structure and formation energy", "method": {"name": "r²SCAN", "program": "our DFT code", "known_error": "On compounds of trivalent lanthanides with 4f in the core in our tests, it missed measured volumes by 1.5% and five formation enthalpies by 0.1 eV per atom on average. Its competing phases and elements may have used any of our builds. Put on one zero, their energies agreed within 0.13 meV per atom in nine of ten, but about one magnetic run in fifty ended in another state."}, "notes": ["The hull is built from a list of measured and predicted phases of these elements, in the same method. Most of those were relaxed by a learned potential and then loosely by DFT, which in a few left the potential's cell as it was.", "A label such as O1 counts that element's sites, in the structure's order.", "Our list of phases has no other structure of this formula, so none was compared.", "Dy is calculated as trivalent, with its 4f electrons held in the core, so their moment and levels are left out. Its PAW file is pslibrary's, regenerated with an added f projector that was set by agreement with VASP.", "Holding 4f in the core leaves false steps in formation energy from one lanthanide to the next. In our tests against measurement, and relative to La₂O₃, the sesquioxides in plain r²SCAN are bound too weakly by 0.4 eV for each Pr, 0.25 for Nd and 0.1 for Sm, and too strongly by up to 0.1 for Tb to Er and 0.2 for Tm. Gd's and Lu's, with 4f in the valence, are 0.15 and 0.2 too weak on that scale. The steps are smaller in alloys. The energy above the hull mostly cancels these steps. A frozen 4f shell overstates the lanthanides' contraction. In our r²SCAN tests against measured cells, insulators' volumes were typically 2% too large with Pr or Nd and 1 to 2% too small with Dy to Tm, against 0.5% too large with Y, La or Lu.", "The gap in r²SCAN is usually too narrow, but the 4f levels that are left out, above all Pr's and Tb's, can really lie inside a wide gap, and make the real one narrower still."], "values": {"formation_energy_eV_per_atom": -2.328, "energy_above_hull_meV_per_atom": 0, "band_gap_eV": 5.01, "gap_is_direct": true, "least_direct_gap_eV": 5.01, "density_g_per_cm3": 4.54, "volume_Å3_per_atom": 13.46, "magnetic_order_without_4f_moments": "none", "dimensions_of_bonding": 3, "is_polar": false, "nearest_neighbours_Å": {"C–O": 1.26, "Dy–O": 2.29, "Rb–O": 2.85}, "neighbours": {"Rb": "12 O at 2.85 to 3.47 Å and 4 C (2 at 3.17 and 2 at 3.24 Å) [2 more C at 3.51 Å]", "Dy": "8 O at 2.29 to 2.49 Å", "C": "3 O (1 at 1.26, 1 at 1.28 and 1 at 1.31 Å) and 2 Rb at 3.17 and 3.24 Å", "O1": "1 C at 1.31 Å, 2 Dy at 2.33 and 2.49 Å and 1 Rb at 2.93 Å", "O2": "1 C at 1.26 Å, 1 Dy at 2.29 Å and 3 Rb (1 at 3.23, 1 at 3.42 and 1 at 3.47 Å)", "O3": "1 C at 1.28 Å, 1 Dy at 2.35 Å and 2 Rb at 2.85 and 2.89 Å"}, "shortest_distances_of_other_pairs_Å": {"Dy–Dy": 3.95}, "lowest_mixture_of_other_formulas": [{"formula": "Dy2(CO3)3", "space_group": "I2_13", "share_of_atoms": 0.7, "formation_energy_eV_per_atom": -2.452, "structure_is_by_analogy": true}, {"formula": "Rb2CO3", "space_group": "P2_1/c", "share_of_atoms": 0.3, "formation_energy_eV_per_atom": -1.885, "structure_is_from": "the Materials Project"}], "energy_above_that_mixture_meV_per_atom": -46}, "structure": {"cell": {"a": 8.725, "b": 9.345, "c": 7.064, "beta": 110.82}, "sites": [["Rb", "4e", 0, 0.1096, 0.25], ["Dy", "4e", 0, 0.5952, 0.25], ["C", "8f", 0.2252, 0.3757, 0.247], ["O", "8f", 0.0824, 0.3803, 0.1006], ["O", "8f", 0.1731, 0.2237, 0.7396], ["O", "8f", 0.2461, 0.0234, 0.6218]], "relaxed_in": "r²SCAN", "before_relaxation": {"source": "a calculated one from the Open Quantum Materials Database", "space_group": "C2/c", "cell": {"a": 8.485, "b": 9.495, "c": 6.86, "beta": 109.91}, "sites": [["Rb", "4e", 0, 0.1207, 0.25], ["Dy", "4e", 0, 0.5969, 0.25], ["C", "8f", 0.2309, 0.3783, 0.2561], ["O", "8f", 0.0856, 0.3823, 0.1046], ["O", "8f", 0.1691, 0.2254, 0.7213], ["O", "8f", 0.2377, 0.017, 0.6163]]}}, "notes_on_the_results": {"notes": ["DFT reaches this structure both by itself and after a learned potential has taken the relaxation's first steps. No distortion of lower symmetry was looked for, except any that an order of spins or orbitals brings, so the crystal may be unstable against one.", "Through its 8 O, Dy shares edges with 2 Dy and 2 C, and corners with 4 C. Through its 3 O, C shares an edge with 1 Dy, and corners with 2 Dy. That count leaves out Rb.", "The formation energy is relative to bcc Rb, hcp Dy (taken without spin, though weak 5d moments would lower that metal by about 20 meV per atom in r²SCAN with 4f frozen), graphite and O₂ molecules.", "The relaxed crystal is itself among the listed phases, one built by analogy with a form of RbSmC₂O₆.", "No moments survive from a start with parallel spins.", "The band gap is direct, at the zone-boundary point k = (0, 1, 0). Here k is in the reciprocal axes of the conventional cell."]}, "run_times": {"relaxation_and_ground_state": ["The learned potential PET-OMat, first guess at the structure, which DFT may not use (20 atoms): 9 s on 4 vCPUs (AMD EPYC).", "Our DFT code, r²SCAN single point, 2 runs (20 atoms, 45 k-points, spin-polarised): 21 to 22 s each on 4 vCPUs (Intel Xeon).", "Our DFT code, r²SCAN single point (20 atoms, 144 k-points): 12 s on 16 vCPUs (Intel Xeon).", "Our DFT code, r²SCAN relaxation, 2 runs (20 atoms): 8 s (3×3×3 k-mesh, 5 steps) and 9 s (45 k-points, 7 steps) on 16 vCPUs (Intel Xeon).", "Our DFT code, r²SCAN single point with band energies, 2 runs (20 atoms, 45 k-points): 7 s (bands at 106 k-points) and 9 s (bands at 39 k-points) on 16 vCPUs.", "Our DFT code, r²SCAN single point with band energies (20 atoms, 45 k-points, bands at 25 k-points): 22 s on 4 vCPUs (Intel Xeon).", "Together these used 17 vCPU-minutes."]}}